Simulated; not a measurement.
{"step": "PtCl2(CO)2* → PtCl2(CO)* + CO*", "covered_by": "H*, 4 in the cell, or 2.5 a nm²", "face": "PtSi(011)", "about": "Part of a network of reactions for the thermal atomic layer deposition of PtSi on itself. The slab was cut from the crystal at rev-vdW-DF2's lattice (a = 5.657, b = 3.626, c = 5.967 Å), and is 8.2 Å thick, with its lowest 50% of atoms held and Si outermost. In rev-vdW-DF2 it had the lowest surface energy of 37 endings of 9 low-index faces that aren't polar, each in its smallest cell, at chemical potentials midway between those of the film's equilibria with its two neighbouring solids. In rev-vdW-DF2's tests of this slab with Cl, CO and an adatom, a finer k-mesh than the energies' moved an energy of adsorption by up to 0.02 eV (1.4%), and more held layers by 0.11 eV (9.7%), where the percentages are of those energies' mean size.", "method": "Plane-wave PAW DFT in our DFT code. rev-vdW-DF2 made the structures and vibrations, from starts that learned potentials proposed, and r²SCAN+rVV10, optB88-vdW and RPBE are single points on those structures. optB88-vdW is close kin to rev-vdW-DF2, so their agreement shows little. RPBE has no dispersion, so it binds large fragments too weakly, to the slab and to each other. A star marks what is adsorbed. Energies are electronic, with no zero-point energy unless they say so. PET-MAD ran with D3 dispersion. The slab is Pt48Si48, with its lowest 48 atoms held, in a cell of 1.58 nm² by 25 Å, with a dipole correction. Its k-mesh is 2×2 shifted for structures and 2×2 shifted for energies, which are extrapolated from a Gaussian smearing of 0.2 eV. Each energy had a search for lower electronic states. rev-vdW-DF2's also tested for a magnet, and the other methods have spin only where it found one. In a bond or a structure the slab's atoms are marked (s) and the layer's (l), and z is from the slab's highest atom under the layer alone. Atoms count as bonded within 1.22 times the sum of their covalent radii plus 0.1 Å, and hollows of different stacking aren't told apart. Wavenumbers are with the slab held still, so by the reduced mass the stretch of a bond to one of its atoms is too low, by up to about half where that atom is much the lighter. The layer is held still too, so the stretch of a heavy atom's bond to one of its light atoms can be several times too low. The layer's copies are spectators, and whatever the equation names is added to them. Every structure has that same count, which stay whole on the slab but are arranged anew, and its energy is taken against the layer alone, as its own search arranged it, which needn't be the lowest way. What is added can squeeze the spectators into the rest of a small cell, which can cost more than on a wide face at this coverage. Only a metal atom that is added, bare or in a complex, may bond to spectators, and not if one of its ligands is their like. Any other bond to one counts as another species, and so as another step. Whether such a layer would form, or last at a process's temperature, isn't tested here. Each reactant and product is at its lowest found, in a cell of its own with the whole layer. But PtCl2(CO)2* was sought by landing the free molecule, so a lower form may lie behind a barrier. A path may pass through such a form, and the values still count from the given one.", "the_layer_alone_in_rev-vdW-DF2": {"copies_by_their_bonds": {"H to 1 Si": 4}}, "search": "The learned potential PET-MAD began 18 scans and 40 guesses with the bonds half made, tried tops in 80 further arrangements of the spectators, and refined the lowest. DFT tried 3 of its lowest paths, and a lower one may exist. Moves between sites, of the spectators too, are taken to be faster than the step.", "known_errors": ["Against 15 barriers of small molecules on Ru, Rh, Ir and NiAl, derived from measurements (three are those of functionals that match molecular beams, one of them RPBE), the mean absolute error was 0.41 eV (46% of the mean size) in rev-vdW-DF2, 0.50 (55%) in r²SCAN+rVV10, 0.35 (39%) in optB88-vdW and 0.16 (18%) in RPBE. On average rev-vdW-DF2 put the 7 from the gas 0.56 eV (77%) too low, the 5 splittings on the surface 0.29 eV (31%) too low and the 3 recombinations 0.28 eV (22%) too high. In rev-vdW-DF2, 29 differences between them of over 0.2 eV (0.87 on average) were 58% off, and 86% had the right sign. So rev-vdW-DF2 missed our pass mark (0.2 eV and 25%, with differences under 50% off and 85% right in sign). RPBE met it. Trends between faces are barely tested. No measured case had a halogen, a precursor or a large ligand, or was on Mo or a silicide.", "In all 26 whole reactions that were checked against tabulated enthalpies (of metal halides, carbonyls and RuO₄), all four methods put the way from the gaseous precursor to the film too far uphill, by a mean 1.6 to 1.9 eV a molecule (47% to 57% of the mean size). Their spread doesn't show this error, and how it's shared among the steps is unknown.", "That check is of clean faces. Among spectators only two values were checked, water's binding among O on Ru and CO's barrier to burning among O on Rh (with 0.44 of a layer, against the measured 0.5), and the mean absolute error was 0.18 eV (20% of the mean size) in rev-vdW-DF2, 0.33 (37%) in r²SCAN+rVV10, 0.18 (21%) in optB88-vdW and 0.27 (30%) in RPBE. These are too few for a pass.", "A lower arrangement may exist. A fragment that is no step's reactant has seldom had such a start.", "Of 161 random states and tops on covered faces, a search twice as long from another seed found one lower by over 0.1 eV for 29 (18%), by 1.12 eV at most, and only a higher one for 25. It found one for 1 of the 2 that had none.", "In 14 random cases with no spin in the narrower cells, VASP's r²SCAN+rVV10 gave the saddles' heights over their two ends within 0.008 eV of this program's on average (1.0% of their mean size), and 0.04 eV at worst."], "outcome": "The top is a saddle that was converged on DFT's forces, with a negative curvature along its mode. DFT relaxations from its two sides gave the structures before and after it. Those could stop at 0.05 eV/Å, so either may be a shelf and no true minimum.", "top_above_the_reactants_eV": {"covered": {"r²SCAN+rVV10": 0.37, "optB88-vdW": 0.37, "RPBE": 0.28}}, "top_above_the_free_molecule_eV": {"covered": {"r²SCAN+rVV10": -1.89, "optB88-vdW": -1.57, "RPBE": 0.03, "signs": "too near zero to tell"}}, "rates": {"about": "By transition-state theory, at kT/h over the highest in free energy of the top and the two sides, with no tunnelling, diffusion or count of equivalent paths. Where two fragments meet, a constant is per site, and is to be multiplied by both coverages. The adsorbate's atoms vibrate harmonically on a rigid slab, with imaginary modes and those under 50 cm⁻¹ raised to that, which understates the entropy of what is loosely bound. They leave out the layer's own vibrations and the entropy of its arrangements. The products apart have no energy here, so no rise to them is counted.", "°C": [200, 300, 400], "forward": {"rev-vdW-DF2_zero_point_change_to_the_top_eV": -0.04, "rev-vdW-DF2_prefactor_over_the_top_at_300_°C_per_s": "2.6e+13", "log10_rate_constant_per_s": {"rev-vdW-DF2": [9.7, 10.4, 10.9], "r²SCAN+rVV10": [9.8, 10.5, 11.0], "optB88-vdW": [9.8, 10.4, 10.9], "RPBE": [10.7, 11.3, 11.6], "range": [1.0, 0.9, 0.7], "range_without_RPBE": [0.1, 0.1, 0.1]}}, "from_the_gas": {"about": "Of an ideal gas that is trapped at every collision, and then either leaves or takes this step, on 15 sites a nm². It assumes a free way to where the path begins, which may be a ready hole in the layer, so the real chance may be orders of magnitude lower.", "collisions_per_site_and_s_at_10_Pa": [4500.0, 4100.0, 3800.0], "log10_chance_per_collision_if_the_way_in_is_free": {"rev-vdW-DF2": [0.0, 0.0, 0.0], "r²SCAN+rVV10": [0.0, 0.0, 0.0], "optB88-vdW": [0.0, 0.0, 0.0], "RPBE": [-4.7, -4.5, -4.3], "range": [4.7, 4.5, 4.3], "range_without_RPBE": [0.0, 0.0, 0.0]}}}, "in_rev-vdW-DF2": {"apart": {"PtCl2(CO)2*": "Pt to 1 Pt and 1 Si; C to 1 Si; Cl to 1 Pt (×2)"}, "along_the_path": {"before": {"eV_against_the_top_on_the_structures_mesh": -0.4, "parting_Pt1–C2_Å": 2.08, "bonded": "Pt to 1 Pt and 1 Si; C to 1 Si; Cl to 1 Pt (×2)"}, "top": {"eV_against_the_top_on_the_structures_mesh": 0.0, "parting_Pt1–C2_Å": 2.81, "bonded": "Pt to 1 Pt and 2 Si; C to 1 Si; Cl to 1 Pt"}, "after": {"eV_against_the_top_on_the_structures_mesh": -0.21, "parting_Pt1–C2_Å": 3.81, "bonded": "Pt to 1 Pt and 2 Si; C to 1 Pt and 1 Si; Cl to 1 Pt (×2)"}}, "at_the_top": {"bonds_to_the_slab_Å": {"Pt1–Si(s)": [2.34, 2.77], "Pt1–Pt(s)": [2.73], "C2–Si(s)": [1.87], "Cl7–Pt(s)": [2.56]}, "own_bonds_Å": {"C2–O3": 1.15, "Pt1–C4": 1.88, "C4–O5": 1.15, "Pt1–Cl6": 2.57, "Pt1–Cl7": 2.69}, "bader_charge_e": -1.49, "bader_charges_e": {"Pt1": -0.1, "C2": 0.62, "O3": -1.04, "C4": 1.04, "O5": -1.08, "Cl6": -0.47, "Cl7": -0.46}, "work_function_eV": {"the_layer_alone": 4.96, "with_it": 5.25}, "wavenumbers_cm-1": "50i 37 47 53 63 69 79 97 108 124 142 189 201 273 312 382 403 411 462 1968 2045", "to_the_nearest_spectators_Å": ["Cl7–H(l) 2.96", "Cl7–H(l) 2.97", "Cl6–H(l) 3.14"]}}, "notes": ["The clean face's top is no saddle."], "doubts": ["The barrier to getting through the layer from the gas has no estimate here, and may be what limits this step.", "Some of these results are doubtful; see the notes after them."], "notes_on_the_results": {"doubts": ["PtCl2(CO)2* has a pose 0.25 eV lower in rev-vdW-DF2 that counts as broken, though its Pt–Cl distance is only 2.92 Å, so its energy depends on where a bond is taken to end.", "In rev-vdW-DF2 3 of 6 starts of PtCl2(CO)2* didn't stay as they were. The lowest of those became PtCl(CO)2* + Cl*, 0.35 eV below the given state, which may be short-lived.", "On PET-MAD 14 of 56 starts of PtCl2(CO)2* broke up, so it may split where it reaches the slab, as most of those starts put it in a ready hole in the layer. Its state is only the lowest that stayed whole."]}, "run_times": ["a search for a fragment's layers with the learned potential PET-MAD (133 atoms): 5,691 s on 16 vCPUs (AMD EPYC).", "anneals by molecular dynamics, and relaxations with a learned potential, and not DFT (100 atoms): 104 s on one shared H100.", "relaxations with a learned potential, and not DFT (100 atoms): 1 s on one shared H100.", "rev-vdW-DF2 relaxation of a slab in our DFT code, 5 runs (100 atoms): 81 to 214 s each on 16 vCPUs (AMD EPYC, Intel Xeon).", "rev-vdW-DF2 single point on a slab in our DFT code, with a search for lower electronic states, 4 runs (100 to 107 atoms): 39 to 384 s each on 16 vCPUs (AMD EPYC).", "a search for a fragment's poses with the learned potential PET-MAD (103 atoms): 3,797 s on 16 vCPUs (Intel Xeon).", "a search for a step's saddles with the learned potential PET-MAD, 2 runs (103 to 107 atoms): 1,959 to 2,004 s each on 16 vCPUs (AMD EPYC).", "a search for a fragment's poses among spectators with the learned potential PET-MAD (107 atoms): 1,365 s on 16 vCPUs (Intel Xeon).", "rev-vdW-DF2 search for a saddle and its ends in our DFT code, with the learned potential PET-MAD choosing the steps (107 atoms): 4,278 s on 16 vCPUs (Intel Xeon).", "r²SCAN+rVV10 single point on a slab in our DFT code, with a search for lower electronic states, 2 runs (100 to 107 atoms): 139 to 181 s each on 16 vCPUs (AMD EPYC).", "optB88-vdW single point on a slab in our DFT code, with a search for lower electronic states, 2 runs (100 to 107 atoms): 54 to 55 s each on 16 vCPUs (AMD EPYC).", "RPBE single point on a slab in our DFT code, with a search for lower electronic states, 2 runs (100 to 107 atoms): 44 to 66 s each on 16 vCPUs (Intel Xeon).", "rev-vdW-DF2 force constants of an adsorbate by finite differences in our DFT code, 2 runs (107 atoms): 858 to 1,333 s each on 16 vCPUs (Intel Xeon)."]}